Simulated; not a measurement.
{"formula": "Cu2O(SO4)", "space_group": "C2/m", "property": "relaxed structure and ground state", "method": {"name": "r²SCAN", "program": "VASP 6.6.1", "in_general": "The crystal is relaxed with density functional theory in VASP, a plane-wave PAW code, using r²SCAN, a meta-GGA functional, with spin. DFT starts from a learned potential's guess (PET-MAD or PET-OMat) where that lies near the starting structure, and from the starting structure too where the guess goes far. A few collinear magnetic orders are tried wherever a moment survives, and the relaxation keeps the starting symmetry unless such an order lowers it. All this is at 0 K, for perfectly ordered crystals, without zero-point energy, spin–orbit coupling, a Hubbard U or long-range dispersion forces. VASP gives the energies, forces and stresses, and our own optimiser moves the atoms and the cell, with the stress corrected for the finite cutoff."}, "caution": "Some of these results are doubtful; see the notes after them.", "values": {"volume_Å3_per_atom": 11.88, "density_g_per_cm3": 4.18, "formation_energy_eV_per_atom": -1.089, "cohesive_energy_eV_per_atom": 4.18, "band_gap_eV": 0.85, "least_direct_gap_eV": 0.92, "magnetic_order": "ferrimagnetic", "net_spin_moment_μB_per_formula_unit": 1.0, "largest_atomic_spin_moment_μB": 0.66}, "structure": {"cell": {"a": 9.35, "b": 6.299, "c": 7.659, "beta": 122.53}, "sites": [["Cu", "4e", 0.25, 0.25, 0], ["Cu", "4i", 0.0722, 0, 0.2186], ["S", "4i", 0.4013, 0, 0.6841], ["O", "4i", 0.1503, 0, 0.0216], ["O", "4i", 0.2976, 0, 0.457], ["O", "4i", 0.3013, 0, 0.7781], ["O", "8j", 0.0135, 0.3078, 0.7491]], "relaxed_in": "r²SCAN", "starting_structure": "a measured one from the Crystallography Open Database", "before_relaxation": {"space_group": "C2/m", "cell": {"a": 9.37, "b": 6.319, "c": 7.639, "beta": 122.34}, "sites": [["Cu", "4e", 0.25, 0.25, 0], ["Cu", "4i", 0.0721, 0, 0.2182], ["S", "4i", 0.3976, 0, 0.6843], ["O", "4i", 0.1514, 0, 0.0217], ["O", "4i", 0.2947, 0, 0.4593], ["O", "4i", 0.2962, 0, 0.7768], ["O", "8j", 0.0084, 0.3094, 0.7502]]}}, "measured": ["Measured at an unlisted temperature: a = 9.370 Å, b = 6.319 Å, c = 7.639 Å and β = 122.34° (Effenberger, Monatshefte für Chemie - Chemical Monthly, 1985; COD 9009694). The relaxed volume is 0.5% smaller. In the measured cell, the relaxed fractional coordinates put every atom within 0.06 Å of its measured place."], "notes_on_the_results": {"notes": ["Relaxed Cu₂O(SO₄): space group C2/m, 16 atoms in the primitive cell, 11.88 Å³ per atom, 4.18 g/cm³", "Neighbours: Cu1 has 6 O (2 at 1.88, 2 at 2.04 and 2 at 2.54 Å) [CuO₆ octahedron, uneven bonds, angles 80 to 100°]. Cu2 has 5 O at 1.90 to 2.16 Å [distorted CuO₅ trigonal bipyramid]. S has 4 O (1 at 1.45, 1 at 1.47 and 2 at 1.50 Å). O1 has 4 Cu (2 at 1.88, 1 at 1.90 and 1 at 2.00 Å). O2 has 1 S at 1.47 Å and 1 Cu at 1.91 Å (S–O–Cu 145°). O3 has 1 S at 1.45 Å and 2 Cu at 2.54 Å. O4 has 1 S at 1.50 Å and 2 Cu at 2.04 and 2.16 Å. The shortest Cu–Cu distance is 2.86 Å.", "Formation energy: −1.089 eV per atom, from fcc Cu (space group Fm-3m), orthorhombic S₈ (space group Fddd) and O₂ molecules.", "Cohesive energy: 4.18 eV per atom, from free atoms. The elements' own are Cu 3.89, S 2.93, O 2.81.", "Magnetism: undecided, since the lowest states are too close to rank with confidence. One has opposed spins and no net moment, and the results here are for another, which is ferrimagnetic, with a net moment of 1.00 μB per formula unit (μ₀M = 0.123 T). Spins are parallel out to 2.86 Å, and opposed in half of the Cu1–Cu2 pairs at 2.99 Å and in all of the Cu1–Cu1 pairs at 3.15 Å. The moments within atomic spheres, whose radii are about 0.4 of each atom's shortest bond and so grow with it, are Cu1 0.66 and −0.61; Cu2 0.65; O1 0.20; O4 0.06 and −0.02 μB.", "No state is clearly lower than this one, of those found from 15 collinear starts. On the structure relaxed from parallel spins, rougher runs with fewer k-points give the states these energies in meV per Cu, by the share of pairs that are opposed: none of Cu2–Cu2 at 2.89 Å, half of Cu1–Cu2 at 2.97 Å, none of Cu1–Cu1 at 4.68 Å and none of Cu2–Cu2 at 4.92 Å, −8.6; none of Cu2–Cu2 at 2.89 Å, half of Cu1–Cu2 at 2.97 Å, none of Cu1–Cu1 at 4.68 Å and all of Cu2–Cu2 at 4.92 Å, −8.5; none of Cu2–Cu2 at 2.89 Å, all of Cu1–Cu2 at 2.97 Å, none of Cu1–Cu1 at 4.68 Å and none of Cu2–Cu2 at 4.92 Å, −5.7; this order (none of Cu2–Cu2 at 2.89 Å, half of Cu1–Cu2 at 2.97 Å, all of Cu1–Cu1 at 4.68 Å and none of Cu2–Cu2 at 4.92 Å), −5.3; all of Cu2–Cu2 at 2.89 Å, none of Cu1–Cu2 at 2.97 Å, all of Cu1–Cu1 at 4.68 Å and all of Cu2–Cu2 at 4.92 Å, −3.9; parallel, 0. With each relaxed and with the full k-points, this state lies 10.7 meV per Cu below parallel spins. The order that is lowest in the list has no final run to set against this one, so the pattern of the opposed spins is in doubt. The gap depends on the order: in r²SCAN and on the same k-points, the other state, with opposed spins and no net moment, has a gap that is 0.23 eV wider. The list leaves out further states, from −3.7 up.", "This order strains the crystal by up to 0.3% and shifts atoms by up to 0.04 Å, which is averaged out in the structure above. Before that averaging, Cu2 has 5 O at 1.90 to 2.20 Å.", "Band gap (r²SCAN): 0.85 eV, from the top of the valence bands at the zone-boundary point k = (1, 0, −0.5) in the majority spin to the bottom of the conduction bands at the zone-boundary point k = (1, 0, 0) in the other. The least direct gap within one spin is 0.92 eV, at the zone-boundary point k = (1, 0, 0). Here k is in the reciprocal axes of the conventional cell."], "on_the_method": {"caveats": ["The order that is lowest in the list has no final run to set against this one, so the pattern of the opposed spins is in doubt."]}}, "run_times": {"this_calculation": ["VASP, r²SCAN single point, 6 runs (16 atoms, light settings): from 3.0 min (48 k-points) to 4.8 min (48 k-points, spin-polarised) on 4 vCPUs (AMD EPYC), summing to 24 min.", "VASP, r²SCAN single point, 18 runs (spin-polarised): from 2.1 min (16 atoms, 48 k-points, light settings) to 13 min (32 atoms, 60 k-points) on 16 vCPUs (AMD EPYC), summing to 88 min.", "The learned potential PET-OMat, finite-difference Hessian to precondition DFT's relaxation, 3 runs: from 8 s (16 atoms) to 14 s (32 atoms) on 4 vCPUs, summing to 33 s.", "VASP, r²SCAN relaxation, 3 runs (spin-polarised): from 12 min (16 atoms, 48 k-points, 6 steps) to 17 min (32 atoms, 18 k-points, 4 steps) on 16 vCPUs (AMD EPYC), summing to 42 min.", "VASP, r²SCAN single point with band energies (16 atoms, 120 k-points, bands at 395 k-points, spin-polarised): 16 min on 32 vCPUs (AMD EPYC).", "Together these used 45 vCPU-hours."]}}